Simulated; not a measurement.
{"formula": "Ca2NiAu3Al4", "space_group": "P-4m2", "property": "orbital make-up of the electronic states", "method": {"name": "r²SCAN, with Löwdin's projections of the states", "program": "our DFT code", "known_error": "In our tests on 61 crystals, our DFT code and VASP agreed within 0.05 eV on a centre and 1 point on a share nine times in ten, but another choice of orbitals often changes a share by 10 to 60% of itself, and typically moves a centre by 0.1 eV, or by 0.3 for an early metal's d and 0.7 for a metal's p."}, "notes": ["Our DFT code projects the states on free atoms' orbitals, made orthogonal by Löwdin's method, and our own script averages over energy, so counts and shares are approximate.", "A shell's centre is the mean energy of the middle 80% of its filled states, over all its element's atoms, and its marks are the means around their 10% and 90% points. Its count includes its share of the bonds, so a formally empty shell has one too.", "Energies are from the Fermi level, and states are counted down to −12 eV, or −17 for Al 3p. A shell may have gaps between its marks, so its centre is a mean and needn't be a level. Weight in a distant band can pull a mark far out, and the centre too.", "Densities of states are of both spins, and are converged to about 5%, except beside narrow peaks and in dips. Those at the Fermi level are averaged over about 0.1 eV, so beside a steep edge they take in its tail.", "The rest of the states lies in shells that aren't named, such as most elements' outer s, or in no orbital, as between the atoms. Most metals' empty p shells aren't projected on, so their neighbours' counts and shares take in part of that weight.", "The empty d shell of Ca is projected on for the shares, and not for the counts.", "The d shell of Ca is wide enough to take in part of the neighbours' states, so its weight at the Fermi level can be too high.", "These states are calculated without spin–orbit coupling, which would split Au 5d."], "structure": {"cell": {"a": 4.258, "c": 10.616}, "sites": [["Ca", "2g", 0, 0.5, 0.2442], ["Ni", "1a", 0, 0, 0], ["Au", "1b", 0.5, 0.5, 0], ["Au", "2g", 0, 0.5, 0.6402], ["Al", "1c", 0.5, 0.5, 0.5], ["Al", "1d", 0, 0, 0.5], ["Al", "2g", 0, 0.5, 0.8798]], "relaxed_in": "r²SCAN", "starting_structure": "a calculated one from the Alexandria database"}, "values": {"filled_shells": {"Ni 3d": {"electrons_per_atom": 9.0, "centre_eV": -1.69, "lower_mark_eV": -2.4, "upper_mark_eV": -0.8}, "Au 5d": {"electrons_per_atom": 9.6, "centre_eV": -5.64, "lower_mark_eV": -6.5, "upper_mark_eV": -4.5}, "Al 3p": {"electrons_per_atom": 2.6, "centre_eV": -3.11, "lower_mark_eV": -6.9, "upper_mark_eV": -0.4}}, "states_at_the_fermi_level_per_eV_per_atom": 0.46, "mean_states_per_eV_per_atom_in_ranges_from_the_fermi_level": {"−1.5 to 0 eV": 0.54, "−0.3 to 0 eV": 0.52, "0 to 0.3 eV": 0.43, "0 to 1.5 eV": 0.37}, "shares_at_the_fermi_level_percent": {"Al 3p": 45, "Ca 3d": 20, "Ni 3d": 13, "Au 5d": 6, "the rest": 16}, "states_at_the_fermi_level_per_eV_per_atom_of_its_element": {"Ca 3d": 0.45, "Ni 3d": 0.61, "Au 5d": 0.097, "Al 3p": 0.51}}, "ground_state": {"method": "r²SCAN", "program": "our DFT code", "energy_above_hull_meV_per_atom": 94, "magnetic_order": "none"}, "notes_on_the_results": {"notes": ["Within 1.5 eV of the Fermi level the density of states, per eV and atom and averaged over about 0.1 eV, is highest (0.87) at the lower end of that range. Within 1.5 eV of the Fermi level it is lowest (0.27) at +1.45 eV."]}, "run_times": {"this_property": ["Our DFT code, r²SCAN single point with density of states, 2 runs (10 atoms, 256 k-points, 1,792-point k-mesh for the density of states): 34 to 41 s each on 16 vCPUs (Intel Xeon).", "Of these, the runs added for the analysis of the shells (methods run: r²SCAN) used 11 vCPU-minutes.", "Of these, the runs added for the analysis of the Fermi level (methods run: r²SCAN) used 9.1 vCPU-minutes.", "A calculation may also rest on runs that weren't added for it."]}}